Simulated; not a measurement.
{"material": "amorphous In₂O₃ on monolayer MoS₂", "family": "amorphous insulators on monolayer channels", "design": {"channel": "MoS2", "host": "In", "guest": null, "share": 0.1, "nitrogen": 0}, "what": "one periodic stack of partly crystallised In₂O₃ and monolayer MoS₂, with two interfaces", "formula": "In52Mo12H8O82S24", "method": "A stack is periodic, with one perfect trigonal prismatic sheet of 12 formula units between the two faces of a film of the insulator. The film was melted and quenched alone by the learned potential PET-MAD, with every mass set to 25 u, and four hydrogens on each face, which extra anions balance (two H₂O in an oxide). Restraints kept it within 21 Å, the anions apart, and each hydrogen on an anion near its face. That potential, with D3's dispersion, laid the sheet on the film and set the stack's height. Then r²SCAN+rVV10 relaxed its atoms for up to about eight steps at Γ, and r²SCAN at one other k-point lined up the sheet and the film's middle by the potentials at their atoms. The insulator's edges are medians over 6 cells of the glass alone, which PET-MAD quenched and r²SCAN relaxed. They are from PBE0 with 1/ε∞ of exact exchange, in one snapshot of PET-MAD's zero-point and 300 K vibrations. The sheet is cut from the 2H crystal, as r²SCAN+rVV10 relaxes that. Its edges are the free sheet's in HSE06, each moved as spin–orbit coupling moves r²SCAN's. The code is our DFT code, but for the crystal, the spin–orbit shifts and the glass's ε∞, which are VASP's.", "check_against_measurements": {"summary": "This method failed its check, against 20 barriers for holes by photoemission on MoS₂ and WS₂ of one or more layers. A change of insulator was 1.31 eV off (root mean square), where 0.5 was allowed and predicting no change gives 1.28. The values were 1.0 eV off, and the worst, one each of TiO₂ and ZnO, 2.5 eV. Three changes of channel on silica were 0.95 eV off, against 0.57. Six conduction edges by internal photoemission were from 0.4 eV too low to 1.4 eV too high. These figures are from before hydrogen was tethered to the anions in the melt. The channel's gap, which the barrier for electrons subtracts, is unchecked, as are the density, the permittivity and the bonds.", "properties": {}}, "caveats": ["The barriers rest on the dipoles of the film's faces, which the potential and the assumed amount of hydrogen set, and the standard errors leave that out. The potential feels no long-range field, and nothing keeps a film unpolarised. So a stack's barriers are for the film's middle, between faces whose own can differ by 2 eV. An insulator that is grown on a sheet may meet it quite differently, and its screening of the sheet's gap isn't included.", "A stack has a gap if r²SCAN gives it over 0.3 eV at its one k-point. The others are averaged in, and the mean is unsound if they are the majority.", "By our own rule, a cell is partly crystallised if its cations' strongest Bragg peak is over half a perfect crystal's. Glassy ones have 0.15 to 0.4 of it, and some lie between.", "The hybrid's gaps of these glasses can miss those of real films by about 2 eV either way. Silica's is 9.9 eV against a measured 8.9 (Afanas'ev and Stesmans, 2000).", "The quick quench leaves defects in some films, such as molecules of water, or silicon with under four anions."], "this_stack": {"electron_barrier_ev": -1.048, "hole_barrier_ev": 1.313, "r2scan_gap_at_one_k_point_ev": 1.465}, "mean_of_all_stacks": {"electron_barrier_ev": -0.743, "hole_barrier_ev": 1.008, "percent_with_a_gap": 100.0}, "partly_crystallised": true, "strongest_bragg_peak_of_the_cations": 0.615, "closest_pair_across_without_hydrogen": {"atoms": "S–O", "angstrom": 2.84}, "hydrogens_on_no_anion": 0, "oxygens_with_two_or_more_hydrogens": 0, "quench_ps": 15.3, "structure_from_learned_potential": {"lattice_angstrom": [[11.0, 0.0, 0.0], [-5.5, 9.526, 0.0], [0.0, 0.0, 25.15]], "sites_fractional": [["Mo", 0.1738, 0.6649, 0.0538], ["S", 0.84, 0.3311, 0.9915], ["S", 0.8389, 0.3296, 0.1138], ["Mo", 0.3408, 0.9978, 0.0536], ["S", 0.0067, 0.6649, 0.9918], ["S", 0.0072, 0.6655, 0.1149], ["Mo", 0.1732, 0.1652, 0.0528], ["S", 0.839, 0.8298, 0.9932], ["S", 0.8407, 0.8311, 0.1167], ["Mo", 0.3411, 0.4982, 0.0535], ["S", 0.0056, 0.1629, 0.9914], ["S", 0.0081, 0.1657, 0.1155], ["Mo", 0.5077, 0.8317, 0.0548], ["S", 0.1748, 0.5, 0.9919], ["S", 0.1744, 0.498, 0.115], ["Mo", 0.5075, 0.3311, 0.0537], ["S", 0.1736, 0.9971, 0.9917], ["S", 0.1722, 0.9989, 0.1137], ["Mo", 0.6744, 0.6644, 0.0553], ["S", 0.3415, 0.3319, 0.9914], ["S", 0.3399, 0.331, 0.1153], ["Mo", 0.8399, 0.9971, 0.0544], ["S", 0.51, 0.6661, 0.9933], ["S", 0.5063, 0.664, 0.1167], ["Mo", 0.672, 0.1632, 0.0534], ["S", 0.342, 0.8313, 0.9921], ["S", 0.3395, 0.8312, 0.1163], ["Mo", 0.84, 0.4984, 0.0536], ["S", 0.5063, 0.1641, 0.9917], ["S", 0.5068, 0.1645, 0.1157], ["Mo", 0.0053, 0.8301, 0.0537], ["S", 0.6737, 0.4994, 0.9922], ["S", 0.6743, 0.4972, 0.1163], ["Mo", 0.0079, 0.3311, 0.053], ["S", 0.673, 0.9974, 0.9928], ["S", 0.6742, 0.9994, 0.1165], ["O", 0.706, 0.1358, 0.3775], ["O", 0.3044, 0.8018, 0.5565], ["O", 0.9278, 0.582, 0.6514], ["O", 0.2235, 0.8918, 0.4261], ["In", 0.9605, 0.5923, 0.7356], ["O", 0.3472, 0.4303, 0.7091], ["O", 0.6128, 0.5508, 0.6493], ["In", 0.44, 0.1549, 0.8237], ["O", 0.9525, 0.5956, 0.4222], ["O", 0.4601, 0.6953, 0.8767], ["In", 0.2782, 0.8914, 0.727], ["O", 0.9966, 0.7923, 0.5687], ["O", 0.676, 0.7902, 0.3936], ["In", 0.9673, 0.2125, 0.5166], ["O", 0.305, 0.9579, 0.8606], ["In", 0.5958, 0.5549, 0.521], ["O", 0.6189, 0.913, 0.2705], ["O", 0.8675, 0.368, 0.7227], ["O", 0.5007, 0.9982, 0.4642], ["O", 0.5969, 0.0976, 0.7953], ["In", 0.3565, 0.476, 0.8471], ["O", 0.5639, 0.5616, 0.8186], ["O", 0.2937, 0.5949, 0.2659], ["In", 0.0434, 0.1213, 0.2756], ["O", 0.8803, 0.6258, 0.2301], ["In", 0.3942, 0.4862, 0.284], ["In", 0.1598, 0.0342, 0.402], ["O", 0.4616, 0.6269, 0.4971], ["O", 0.348, 0.0967, 0.7483], ["In", 0.9122, 0.8803, 0.7439], ["In", 0.1254, 0.7072, 0.6112], ["In", 0.8167, 0.6971, 0.4015], ["In", 0.5738, 0.5428, 0.73], ["In", 0.8752, 0.875, 0.5144], ["O", 0.6645, 0.2668, 0.6474], ["In", 0.09, 0.1793, 0.8449], ["O", 0.1751, 0.353, 0.538], ["O", 0.0501, 0.1082, 0.7584], ["In", 0.1119, 0.9963, 0.6083], ["O", 0.3925, 0.7962, 0.371], ["In", 0.4679, 0.6914, 0.4184], ["In", 0.0773, 0.806, 0.8513], ["O", 0.9774, 0.238, 0.4345], ["O", 0.5834, 0.3595, 0.7612], ["O", 0.9543, 0.9298, 0.4345], ["In", 0.6368, 0.2158, 0.7264], ["O", 0.0394, 0.9764, 0.8704], ["O", 0.2287, 0.1813, 0.6499], ["O", 0.1471, 0.6693, 0.8798], ["In", 0.2633, 0.5878, 0.5303], ["O", 0.3234, 0.5874, 0.6131], ["In", 0.3498, 0.1311, 0.2866], ["O", 0.0428, 0.5327, 0.5571], ["O", 0.0658, 0.4619, 0.361], ["In", 0.7533, 0.1337, 0.2942], ["In", 0.8175, 0.0306, 0.6256], ["In", 0.7284, 0.506, 0.2895], ["O", 0.0727, 0.8199, 0.7663], ["In", 0.8167, 0.0209, 0.4093], ["In", 0.263, 0.2194, 0.7334], ["In", 0.8896, 0.3726, 0.6334], ["In", 0.837, 0.3713, 0.3907], ["O", 0.7913, 0.3306, 0.4731], ["O", 0.7914, 0.6668, 0.4818], ["O", 0.8679, 0.0316, 0.3298], ["O", 0.7464, 0.882, 0.785], ["O", 0.4616, 0.0232, 0.2996], ["O", 0.1358, 0.0116, 0.3208], ["In", 0.3566, 0.8006, 0.8585], ["O", 0.4971, 0.126, 0.559], ["In", 0.2407, 0.3692, 0.6265], ["O", 0.5056, 0.365, 0.4789], ["O", 0.2637, 0.2722, 0.2754], ["In", 0.316, 0.9539, 0.5027], ["O", 0.6808, 0.4715, 0.3747], ["In", 0.7465, 0.8256, 0.2885], ["O", 0.2384, 0.2434, 0.4298], ["O", 0.8179, 0.3712, 0.3058], ["In", 0.6706, 0.7665, 0.8539], ["In", 0.4722, 0.363, 0.3991], ["In", 0.1595, 0.6885, 0.3893], ["O", 0.7779, 0.0769, 0.7013], ["O", 0.9452, 0.244, 0.823], ["O", 0.2337, 0.5875, 0.4467], ["O", 0.9593, 0.2511, 0.2592], ["O", 0.9328, 0.9254, 0.2383], ["O", 0.1484, 0.7201, 0.3047], ["In", 0.8893, 0.5373, 0.5042], ["O", 0.2131, 0.4906, 0.793], ["O", 0.1714, 0.6702, 0.6979], ["O", 0.2368, 0.9143, 0.6426], ["O", 0.6052, 0.91, 0.6049], ["O", 0.0422, 0.3168, 0.6601], ["In", 0.5994, 0.9252, 0.7479], ["In", 0.1724, 0.3897, 0.4077], ["O", 0.777, 0.0172, 0.4916], ["O", 0.5394, 0.3186, 0.2581], ["O", 0.4209, 0.3909, 0.5766], ["In", 0.3907, 0.8101, 0.2847], ["O", 0.7961, 0.6483, 0.7496], ["In", 0.3022, 0.2661, 0.511], ["O", 0.3801, 0.7997, 0.776], ["O", 0.7334, 0.4898, 0.5634], ["In", 0.0555, 0.4574, 0.8495], ["O", 0.7918, 0.949, 0.897], ["O", 0.3069, 0.2643, 0.822], ["In", 0.5567, 0.3289, 0.6025], ["O", 0.1712, 0.3699, 0.8917], ["O", 0.9684, 0.0504, 0.5683], ["O", 0.9247, 0.5309, 0.8173], ["O", 0.2374, 0.9602, 0.2297], ["In", 0.6667, 0.1369, 0.5111], ["O", 0.3864, 0.4921, 0.3725], ["O", 0.8622, 0.7293, 0.3232], ["O", 0.5278, 0.7173, 0.7082], ["O", 0.7065, 0.7438, 0.5696], ["O", 0.6045, 0.6065, 0.2734], ["In", 0.0384, 0.8182, 0.2695], ["O", 0.8278, 0.6916, 0.8725], ["O", 0.3954, 0.1603, 0.373], ["In", 0.9549, 0.2376, 0.7392], ["O", 0.9054, 0.8889, 0.6606], ["In", 0.8184, 0.6768, 0.6205], ["O", 0.5953, 0.318, 0.8744], ["O", 0.8266, 0.208, 0.5752], ["In", 0.4544, 0.9696, 0.6151], ["In", 0.3088, 0.6068, 0.7263], ["O", 0.2114, 0.0559, 0.5284], ["In", 0.72, 0.4935, 0.8222], ["In", 0.5405, 0.7006, 0.6235], ["O", 0.4893, 0.9901, 0.6949], ["In", 0.0589, 0.4807, 0.2793], ["In", 0.4788, 0.0226, 0.3837], ["O", 0.0138, 0.4985, 0.2018], ["H", 0.9205, 0.5717, 0.2137], ["H", 0.5281, 0.3356, 0.2214], ["H", 0.9623, 0.3993, 0.1939], ["H", 0.2228, 0.9849, 0.1944], ["H", 0.649, 0.2815, 0.8914], ["H", 0.9447, 0.9458, 0.8849], ["H", 0.8218, 0.67, 0.9101], ["H", 0.7888, 0.0215, 0.8761]]}, "structure_after_r2scan": {"lattice_angstrom": [[11.0, 0.0, 0.0], [-5.5, 9.526, 0.0], [0.0, 0.0, 25.15]], "sites_fractional": [["Mo", 0.1769, 0.6681, 0.0521], ["S", 0.8431, 0.3353, 0.9894], ["S", 0.8426, 0.3332, 0.1127], ["Mo", 0.3436, 0.0011, 0.0517], ["S", 0.0098, 0.6687, 0.99], ["S", 0.011, 0.669, 0.1141], ["Mo", 0.1766, 0.1693, 0.0509], ["S", 0.8423, 0.8339, 0.9914], ["S", 0.8444, 0.8356, 0.1156], ["Mo", 0.344, 0.5019, 0.0516], ["S", 0.0083, 0.167, 0.9893], ["S", 0.0116, 0.1697, 0.1139], ["Mo", 0.5108, 0.835, 0.053], ["S", 0.178, 0.5036, 0.9897], ["S", 0.178, 0.5014, 0.1137], ["Mo", 0.5099, 0.3344, 0.0518], ["S", 0.1765, 0.0005, 0.9896], ["S", 0.1765, 0.0034, 0.1124], ["Mo", 0.6774, 0.6682, 0.0539], ["S", 0.3445, 0.336, 0.989], ["S", 0.343, 0.3347, 0.1137], ["Mo", 0.8434, 0.0017, 0.0526], ["S", 0.5136, 0.6694, 0.9913], ["S", 0.509, 0.6672, 0.1153], ["Mo", 0.6756, 0.1672, 0.0518], ["S", 0.3451, 0.8342, 0.99], ["S", 0.343, 0.8348, 0.1146], ["Mo", 0.8439, 0.5022, 0.0523], ["S", 0.5091, 0.167, 0.9897], ["S", 0.5092, 0.1675, 0.1142], ["Mo", 0.0093, 0.8344, 0.0523], ["S", 0.6772, 0.5032, 0.9907], ["S", 0.6765, 0.4995, 0.115], ["Mo", 0.0114, 0.3356, 0.0512], ["S", 0.676, 0.0009, 0.9907], ["S", 0.6772, 0.0024, 0.115], ["O", 0.7047, 0.1358, 0.3781], ["O", 0.3043, 0.8004, 0.5567], ["O", 0.9284, 0.5826, 0.6518], ["O", 0.2212, 0.8892, 0.4274], ["In", 0.9609, 0.5915, 0.7359], ["O", 0.3467, 0.4294, 0.7091], ["O", 0.6118, 0.55, 0.6493], ["In", 0.4394, 0.1546, 0.8238], ["O", 0.9514, 0.5949, 0.4231], ["O", 0.4609, 0.6949, 0.8765], ["In", 0.278, 0.8897, 0.7276], ["O", 0.9971, 0.7912, 0.5691], ["O", 0.6744, 0.7888, 0.3937], ["In", 0.9676, 0.2128, 0.5173], ["O", 0.3055, 0.958, 0.8611], ["In", 0.5951, 0.5548, 0.5217], ["O", 0.6166, 0.9119, 0.2722], ["O", 0.8696, 0.3682, 0.722], ["O", 0.4999, 0.9971, 0.4645], ["O", 0.5962, 0.0965, 0.7959], ["In", 0.3568, 0.4748, 0.8475], ["O", 0.5635, 0.5603, 0.8184], ["O", 0.2909, 0.5939, 0.2668], ["In", 0.0419, 0.1204, 0.2768], ["O", 0.8788, 0.6244, 0.2304], ["In", 0.391, 0.4858, 0.2854], ["In", 0.1589, 0.0327, 0.403], ["O", 0.4616, 0.6281, 0.4982], ["O", 0.3459, 0.0939, 0.7489], ["In", 0.9127, 0.8793, 0.7445], ["In", 0.1261, 0.7068, 0.6117], ["In", 0.8161, 0.6962, 0.4022], ["In", 0.5738, 0.5425, 0.7301], ["In", 0.8747, 0.8751, 0.5151], ["O", 0.6641, 0.2655, 0.6476], ["In", 0.0898, 0.1776, 0.8449], ["O", 0.1758, 0.3536, 0.5383], ["O", 0.0502, 0.1067, 0.7582], ["In", 0.1112, 0.9954, 0.6088], ["O", 0.3905, 0.7945, 0.3718], ["In", 0.4666, 0.6908, 0.4192], ["In", 0.0781, 0.8059, 0.8516], ["O", 0.9767, 0.2358, 0.4353], ["O", 0.5833, 0.3579, 0.7607], ["O", 0.953, 0.9284, 0.4352], ["In", 0.6401, 0.2154, 0.7268], ["O", 0.0379, 0.9741, 0.8695], ["O", 0.2307, 0.1808, 0.6501], ["O", 0.1472, 0.6681, 0.8787], ["In", 0.2624, 0.5867, 0.5308], ["O", 0.3224, 0.5872, 0.6137], ["In", 0.3468, 0.1295, 0.2875], ["O", 0.0413, 0.5303, 0.5581], ["O", 0.0643, 0.4609, 0.3616], ["In", 0.7535, 0.1331, 0.2951], ["In", 0.819, 0.0332, 0.6265], ["In", 0.7262, 0.5052, 0.29], ["O", 0.0724, 0.8175, 0.7668], ["In", 0.8156, 0.0201, 0.4102], ["In", 0.2638, 0.2187, 0.7337], ["In", 0.8899, 0.3734, 0.6328], ["In", 0.8346, 0.3717, 0.3911], ["O", 0.791, 0.3301, 0.4738], ["O", 0.7904, 0.6662, 0.4826], ["O", 0.8672, 0.0313, 0.3309], ["O", 0.7455, 0.8793, 0.7849], ["O", 0.455, 0.0193, 0.3004], ["O", 0.1334, 0.0096, 0.3219], ["In", 0.3583, 0.8018, 0.8597], ["O", 0.496, 0.1254, 0.5592], ["In", 0.2408, 0.3684, 0.6268], ["O", 0.5044, 0.3664, 0.4789], ["O", 0.2619, 0.2717, 0.2774], ["In", 0.3154, 0.9531, 0.5034], ["O", 0.6795, 0.4704, 0.3755], ["In", 0.7432, 0.8239, 0.2906], ["O", 0.2372, 0.2425, 0.4303], ["O", 0.8175, 0.3728, 0.3063], ["In", 0.6712, 0.7649, 0.854], ["In", 0.4703, 0.3621, 0.399], ["In", 0.1581, 0.687, 0.39], ["O", 0.7773, 0.0769, 0.7024], ["O", 0.9453, 0.2424, 0.8228], ["O", 0.2316, 0.5855, 0.4476], ["O", 0.9588, 0.251, 0.26], ["O", 0.9293, 0.9242, 0.2396], ["O", 0.1446, 0.718, 0.3055], ["In", 0.8884, 0.5366, 0.505], ["O", 0.2118, 0.4857, 0.7928], ["O", 0.1718, 0.6688, 0.698], ["O", 0.2366, 0.914, 0.643], ["O", 0.6063, 0.9115, 0.6057], ["O", 0.0392, 0.3104, 0.6589], ["In", 0.5986, 0.9237, 0.7486], ["In", 0.1706, 0.3883, 0.4081], ["O", 0.7758, 0.0155, 0.4925], ["O", 0.5373, 0.3163, 0.2591], ["O", 0.4204, 0.3904, 0.577], ["In", 0.3879, 0.808, 0.2856], ["O", 0.7962, 0.6477, 0.7493], ["In", 0.3016, 0.2652, 0.5114], ["O", 0.3788, 0.7971, 0.7768], ["O", 0.7325, 0.4885, 0.5641], ["In", 0.0552, 0.4556, 0.8494], ["O", 0.7927, 0.9496, 0.8958], ["O", 0.3067, 0.2633, 0.822], ["In", 0.5555, 0.3282, 0.6034], ["O", 0.1711, 0.3681, 0.892], ["O", 0.9691, 0.051, 0.5689], ["O", 0.9229, 0.5257, 0.8169], ["O", 0.2337, 0.9607, 0.2296], ["In", 0.6659, 0.1358, 0.5114], ["O", 0.3844, 0.4921, 0.3735], ["O", 0.8602, 0.7276, 0.3239], ["O", 0.528, 0.7171, 0.7083], ["O", 0.7067, 0.744, 0.57], ["O", 0.6015, 0.6049, 0.2747], ["In", 0.0359, 0.8171, 0.2701], ["O", 0.8286, 0.6895, 0.8721], ["O", 0.3939, 0.1585, 0.3741], ["In", 0.9571, 0.238, 0.7391], ["O", 0.9063, 0.8885, 0.661], ["In", 0.818, 0.6764, 0.6212], ["O", 0.594, 0.3186, 0.8743], ["O", 0.8257, 0.208, 0.5753], ["In", 0.4549, 0.9702, 0.6157], ["In", 0.3092, 0.606, 0.727], ["O", 0.21, 0.0548, 0.5285], ["In", 0.7199, 0.492, 0.822], ["In", 0.5402, 0.7017, 0.6236], ["O", 0.4885, 0.9882, 0.6955], ["In", 0.0554, 0.481, 0.2797], ["In", 0.4779, 0.0213, 0.384], ["O", 0.013, 0.4966, 0.2014], ["H", 0.919, 0.5705, 0.2138], ["H", 0.5237, 0.3347, 0.2226], ["H", 0.9635, 0.3969, 0.1941], ["H", 0.2173, 0.9859, 0.1946], ["H", 0.6465, 0.2826, 0.8928], ["H", 0.9432, 0.9447, 0.884], ["H", 0.8233, 0.667, 0.9096], ["H", 0.7903, 0.0223, 0.8746]]}, "definitions": "The barrier for holes is the channel's valence edge less the insulator's, and that for electrons is the insulator's conduction edge less the channel's. By our own rule, the glass's valence edge passes over one filled level for every 20 anions, which in oxides usually puts it 0.2 to 0.7 eV under the highest, and with nitrogen can put it further. Its conduction edge passes over up to as many empty levels that are spread over fewer than ten atoms.", "run_times": ["r²SCAN and HSE06 on the channel in our DFT code, 2 runs (3 to 12 atoms): 8 to 30 s each on 16 vCPUs (AMD EPYC, Intel Xeon).", "melt, quench and vibrations of the glass with PET-MAD, 6 runs (115 atoms): 1,498 to 3,510 s each on 4 vCPUs (AMD EPYC, Intel Xeon).", "r²SCAN relaxation of the glass in our DFT code, 6 runs (115 atoms): 99 to 531 s each on 16 vCPUs (AMD EPYC, Intel Xeon).", "levels of the glass in our DFT code, once with HSE06 and twice with dielectric-dependent PBE0, 6 runs (115 atoms): 359 to 813 s each on 16 vCPUs (AMD EPYC, Intel Xeon).", "melt and quench of the film with PET-MAD, 16 runs (142 atoms): 1,908 to 4,315 s each on 4 vCPUs (AMD EPYC).", "relaxation of the sheet on the film with PET-MAD and D3, 16 runs (178 atoms): 395 to 1,092 s each on 4 vCPUs (AMD EPYC).", "r²SCAN+rVV10 relaxation of the stack in our DFT code, 16 runs (178 atoms): 59 to 210 s each on 16 vCPUs (AMD EPYC, Intel Xeon)."]}